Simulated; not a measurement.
{"reaction": "InF3(thf) → InF3 + THF", "what": "Loss of thf from trifluoro(tetrahydrofuran)indium as a neutral molecule, in the gas", "ligands": {"thf": "tetrahydrofuran"}, "about": "Each species is calculated as one uncharged molecule in vacuum, in its lowest form found, whatever its form in a real solid, liquid or vapour. Molecules are chosen to fill series, and some have never been made.", "series": ["Loss of thf from MF3(thf) as a neutral molecule, in the gas", "Loss of L from InF3L as a neutral molecule, in the gas", "Loss of thf from In(thf)Z3 as a neutral molecule, in the gas"], "method": {"program": "The DFT code, in Gaussian basis sets, with all electrons and scalar relativity (X2C).", "structures": "Shapes, conformers and spins were searched with the learned potential OrbMol-v2. The lowest few of each spin were then relaxed in PBE0-D3(BJ), which also gave the harmonic vibrations. That used x2c-TZVPPall on C and H, and the energies' basis on other atoms.", "energies": "Single points on those structures, each with a search for lower electronic states, in x2c-TZVPPall (quadruple zeta from K on) with added diffuse functions, and with no counterpoise correction. Open shells are unrestricted, and so is a singlet where that lowers it. Each species has the spin that is lowest in ωB97M-V, which is the main method. ωB97M(2) is a double hybrid.", "CCSD(T)": "On restricted Hartree–Fock orbitals, in x2c-TZVPPall, plus MP2's change on going to x2c-QZVPPall with added diffuse functions. Hf to Hg instead have cc-pwCVTZ-PP and cc-pwCVQZ-PP, with core potentials. The valence is correlated, with any shells just under it, and the rest is frozen. It isn't extrapolated to a complete basis.", "thermal_terms": "An ideal gas at 1 bar, of rigid rotors with PBE0-D3(BJ)'s unscaled harmonic vibrations. The entropy of modes under about 100 cm⁻¹ is damped by Grimme's formula. Only one conformer counts, so entropies and free energies of floppy molecules are rough. All the methods share these terms, and the spin–orbit shift.", "charges_and_bond_orders": "Intrinsic charges and spin populations come from the DFT code's own form of intrinsic atomic orbitals, and bond orders are Wiberg–Mayer indices in similar orbitals.", "spin_orbit_coupling": "Its shift is that of self-consistent two-component PBE0, in a triple-zeta basis with spin–orbit core potentials on heavy atoms. A light degenerate radical has its first-order lowering instead, and a free F, Cl or Br atom has its hydride's shift plus that lowering (an atom's from the DFT code's built-in PBE atom)."}, "check_against_measurements": "On 25 measured binding enthalpies of neutral ligands (mostly CO on transition metals, and amines and ethers on group 13), ωB97M-V is off by a mean of 13 kJ/mol (12%), and misses the marks that were set beforehand. Its changes between like molecules are 52% off, and 23 of the 27 clear ones have the right sign. The other methods' mean errors are PBE0-D3(BJ) 14% (a miss), r²SCAN-D4 17% (a miss), ωB97M(2) 27% (a miss), CCSD(T) 9.9% on 18. CCSD(T)'s leaves out 2 cases with a free Cu atom or opposed spins, withheld by a rule made after this check showed that such values can be far off.", "check_of_the_search": "Of 139 random reactions that were searched again, with 2.5 times the effort and other random starts, 0 of 263 species and 2 of 32 saddles came out over 4 kJ/mol lower. The largest fall in a barrier was 41 kJ/mol (13%). The reaction enthalpies moved by a mean of 0.1 kJ/mol (0.04%). That leaves out 1 whose repeat hadn't ended.", "products_less_reactants": {"enthalpy_at_298_K_kJ_per_mol": {"ωB97M-V": 126.8, "PBE0-D3(BJ)": 120.0, "r²SCAN-D4": 125.3, "ωB97M(2)": 128.7, "CCSD(T)": 130.7}, "agreement": "The 5 values agree on its sign. They span 11 kJ/mol, or 8% of ωB97M-V's.", "its_parts_kJ_per_mol": {"ωB97M-V electronic energy": 134.1, "spin–orbit shift": 0.0, "PBE0-D3(BJ) zero-point energy": -6.2, "heating to 298 K": -1.0}, "PBE0-D3(BJ)_entropy_at_298_K_J_per_mol_K": 149, "ωB97M-V_Gibbs_energy_at_1_bar_kJ_per_mol": {"298 K": 82, "500 K": 51, "700 K": 20}, "D3(BJ)_dispersion's_part_of_PBE0's_value_kJ_per_mol": 11.4}, "the_broken_bond_in_PBE0-D3(BJ)": {"ligand": "thf", "distances_Å": {"In–O": 2.2}, "bond_order": 0.34, "relaxed_force_constant_N_per_m": 109, "ligand's_intrinsic_charge_e": 0.21, "ligand's_Bader_charge_e": 0.11, "electronic_energy_to_part_the_unrelaxed_fragments_kJ_per_mol": 145, "their_relaxation_afterwards_kJ_per_mol": {"the rest": -13, "the ligand": -5}}, "ceilings_on_the_rate": {"method": "A rough ceiling, as no path was searched: the equilibrium constant, times the rate at which the two products would rejoin if every collision of hard spheres 5 Å across did so, and at most kT/h. A barrier to rejoining, a change of spin or the need to line up makes the real rate lower, perhaps by powers of ten. It's the forward rate alone, in the high-pressure limit, so a small molecule at a reactor's pressure can be far slower, and a surface far faster. The rates aren't checked against measurements, and an error of 10 kJ/mol changes one 8-fold at 300 °C. The methods share their entropies, whose error can be tenfold too, and isn't in the spread.", "200 °C": {"log10_of_the_rate_per_s": {"ωB97M-V": 3.7, "PBE0-D3(BJ)": 4.4, "r²SCAN-D4": 3.8, "ωB97M(2)": 3.5, "CCSD(T)": 3.3}, "spread_across_methods_in_powers_of_ten": 1.2, "in_ωB97M-V": {"set_by": "the products' parting", "ΔH_kJ_per_mol": 124, "log10_of_the_prefactor_of_exp(−ΔH/RT)_per_s": 17.4}}, "300 °C": {"log10_of_the_rate_per_s": {"ωB97M-V": 6.1, "PBE0-D3(BJ)": 6.7, "r²SCAN-D4": 6.2, "ωB97M(2)": 5.9, "CCSD(T)": 5.8}, "spread_across_methods_in_powers_of_ten": 1.0, "in_ωB97M-V": {"set_by": "the products' parting", "ΔH_kJ_per_mol": 122, "log10_of_the_prefactor_of_exp(−ΔH/RT)_per_s": 17.3}}, "400 °C": {"log10_of_the_rate_per_s": {"ωB97M-V": 7.8, "PBE0-D3(BJ)": 8.3, "r²SCAN-D4": 7.9, "ωB97M(2)": 7.7, "CCSD(T)": 7.5}, "spread_across_methods_in_powers_of_ten": 0.8, "in_ωB97M-V": {"set_by": "the products' parting", "ΔH_kJ_per_mol": 121, "log10_of_the_prefactor_of_exp(−ΔH/RT)_per_s": 17.2}}}, "species": [{"species": "InF3(thf)", "name": "trifluoro(tetrahydrofuran)indium", "formula": "C4H8F3InO", "spin": "singlet", "starts_relaxed": {"by the learned potential": 32, "by DFT, until clearly higher": 3}, "in_PBE0-D3(BJ)": {"bonds_to_the_centre": [{"ligand": "F", "count": 1, "distances_Å": {"In–F": 1.937}, "bond_order": 0.63, "relaxed_force_constant_N_per_m": 345, "ligand's_intrinsic_charge_e": -0.61}, {"ligand": "F", "count": 2, "distances_Å": {"In–F": 1.949}, "bond_order": 0.6, "relaxed_force_constant_N_per_m": 321, "ligand's_intrinsic_charge_e": -0.62}, {"ligand": "thf", "count": 1, "distances_Å": {"In–O": 2.2}, "bond_order": 0.34, "relaxed_force_constant_N_per_m": 109, "ligand's_intrinsic_charge_e": 0.21}], "angles_degrees": {"F–In–F": [118], "F–In–O": [95, 105]}, "centre's_charge_e": {"intrinsic": 1.63, "Bader": 2.09}, "dipole_moment_D": 6.74, "highest_filled_level_eV": -9.19, "orbital_gap_eV": 7.42, "zero_point_energy_kJ_per_mol": 327.1, "entropy_at_298_K_J_per_mol_K": 457, "strongest_harmonic_infrared_bands_[cm⁻¹,km/mol]": [[165, 70], [592, 91], [606, 99], [898, 93], [1059, 96]], "atoms_Å": "In 0.000 0.000 0.000; F -1.111 0.908 -1.301; F 0.132 0.780 1.781; F 1.508 -1.052 -0.646; C -0.749 -3.744 1.765; C -1.999 -3.119 2.375; C -1.927 -1.683 1.895; O -1.182 -1.739 0.645; C -0.699 -3.088 0.406; H 0.139 -3.480 2.344; H -0.805 -4.829 1.695; H -2.020 -3.177 3.462; H -2.894 -3.610 1.990; H -2.899 -1.241 1.677; H -1.376 -1.033 2.575; H 0.294 -3.007 -0.031; H -1.381 -3.562 -0.304"}}, {"species": "InF3", "name": "indium trifluoride", "formula": "F3In", "spin": "singlet", "starts_relaxed": {"by the learned potential": 16, "by DFT, until clearly higher": 3}, "in_PBE0-D3(BJ)": {"bonds_to_the_centre": [{"ligand": "F", "count": 3, "distances_Å": {"In–F": 1.919}, "bond_order": 0.68, "relaxed_force_constant_N_per_m": 374, "ligand's_intrinsic_charge_e": -0.58}], "angles_degrees": {"F–In–F": [120]}, "centre's_charge_e": {"intrinsic": 1.74, "Bader": 2.08}, "dipole_moment_D": 0.02, "highest_filled_level_eV": -11.18, "orbital_gap_eV": 7.74, "zero_point_energy_kJ_per_mol": 13.5, "entropy_at_298_K_J_per_mol_K": 309, "strongest_harmonic_infrared_bands_[cm⁻¹,km/mol]": [[123, 62], [143, 54], [636, 203]], "atoms_Å": "In 0.000 0.000 0.000; F 0.510 -1.172 -1.431; F -0.026 1.899 -0.272; F -0.483 -0.725 1.710"}}, {"species": "THF", "name": "tetrahydrofuran", "formula": "C4H8O", "smiles": "C1CCOC1", "spin": "singlet"}], "run_times": ["search over shapes, conformers and spins, with the learned potential OrbMol-v2, 3 runs (4 to 17 atoms): 16 to 119 s each on 4 vCPUs (AMD EPYC).", "PBE0-D3(BJ) relaxations and vibrations, in the DFT code (17 atoms): 338 s on 8 vCPUs (AMD EPYC).", "single points in four functionals, with PBE0's charges and bond orders, in the DFT code (17 atoms): 135 s on 8 vCPUs (AMD EPYC).", "PBE0-D3(BJ) relaxations and vibrations, in the DFT code, 2 runs (4 to 13 atoms): 22 to 76 s each on 4 vCPUs (AMD EPYC).", "single points in four functionals, with PBE0's charges and bond orders, in the DFT code, 2 runs (4 to 13 atoms): 35 to 46 s each on 4 vCPUs (AMD EPYC).", "PBE0 single points without and with spin–orbit coupling, in the DFT code (17 atoms): 17 s on 8 vCPUs (AMD EPYC).", "CCSD(T) in a triple-zeta basis, and MP2 in a quadruple-zeta one, in the DFT code, 2 runs (13 to 17 atoms): 18 to 644 s each on 16 vCPUs (AMD EPYC).", "PBE0 single points without and with spin–orbit coupling, in the DFT code, 2 runs (4 to 13 atoms): 5 to 7 s each on 4 vCPUs (AMD EPYC).", "CCSD(T) in a triple-zeta basis, and MP2 in a quadruple-zeta one, in the DFT code (4 atoms): 13 s on 8 vCPUs (AMD EPYC).", "PBE0-D3(BJ) single points of the two unrelaxed fragments, in the DFT code (4 atoms): 11 s on 4 vCPUs (AMD EPYC)."]}